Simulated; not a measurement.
{"formula": "Cu4Ge", "space_group": "I4/m", "property": "phonon-limited electrical resistivity", "method": {"name": "Harmonic phonons and their coupling to the electrons by linear response in r²SCAN, without spin–orbit coupling, and then the Boltzmann equation, whose result our own script scales to the converged plasma energy", "program": "dft", "known_error": "In our tests it gave 0.35 to 1.6 times the measured resistivities of 37 compounds, and typically 0.85 times."}, "notes": ["The mesh of phonons stands for a supercell 11 Å wide. The electrons' smearing of 0.4 eV, with which the phonons were calculated, can hide a weak charge-density wave. For the sums over the Fermi surface, the phonons and their coupling were interpolated onto a much denser mesh.", "The resistivity that is given without an axis is the inverse of the conductivity's mean over directions, the mean free path is a mean too, and the plasma energy a root mean square.", "In our tests on 20 superconductors, λ in r²SCAN was typically 1.5 times the value inferred from experiment."], "caution": "Some of these results are doubtful; see the notes after them.", "structure": {"cell": {"a": 5.729, "c": 3.706}, "sites": [["Cu", "8h", 0.1952, 0.395, 0], ["Ge", "2a", 0, 0, 0]], "relaxed_in": "r²SCAN", "starting_structure": "a calculated one from the Alexandria database"}, "values": {"resistivity_300K_microohm_cm": 6.7, "resistivity_by_axis_300K_microohm_cm": {"a": 6.6, "c": 6.8}, "resistivity_rise_300K_percent_per_K": 0.36, "resistivity_77K_microohm_cm": 1.1, "resistivity_of_8nm_wire_along_best_of_three_axes_300K_microohm_cm": 18, "current_weighted_mean_free_path_300K_nm": 15, "drude_lifetime_300K_fs": 14, "electronic_thermal_conductivity_by_wiedemann_franz_300K_W_per_m_K": 110, "plasma_energy_eV": 7.2, "plasma_energy_by_axis_eV": {"a": 7.3, "c": 7.0}, "root_mean_square_fermi_speed_1e6_m_per_s": 0.96, "states_of_both_spins_at_fermi_level_per_eV_per_atom": 0.26, "electron_phonon_coupling_lambda": 0.29, "transport_electron_phonon_coupling": 0.31, "phonon_energy_below_which_half_of_the_transport_coupling_lies_meV": 15, "phonon_energy_below_which_half_of_the_resistivity_at_77K_lies_meV": 14}, "ground_state": {"method": "r²SCAN", "program": "dft", "energy_above_hull_meV_per_atom": 20, "magnetic_order": "none"}, "notes_on_the_results": {"notes": ["In μΩ cm, the resistivity is 1207 times the transport coupling, λ_tr, over the square of the plasma energy in eV, times 0.97 for how fully 300 K excites the phonons, and times 0.96 for the rest: the current favours the states that scatter least, and the bands change within kT of the Fermi level. The rise with temperature and the value at 77 K are by Ziman's formula, which at 77 K lay 10 to 80% above the full Boltzmann equation in our tests.", "The wire is a square one along b, the best of three directions at right angles, whose walls scatter every electron diffusely. Wires in other directions may differ: in our two tests on cubic metals, they gave up to 7% more in NiAl, and about twice as much in ReO₃.", "The mean free path isn't scaled to the converged plasma energy, and its convergence with the mesh for the Fermi surface wasn't checked. With an eighth of the points on the mesh for the Fermi surface, the resistivity comes out within 1%, and the wire's differs by under 1%. The full mesh's density of states is within 3% of the converged one. The phonons' own mesh wasn't refined. The phonons were calculated directly at none of the wavevectors that would double the primitive cell, so an instability there could be missed.", "The remaining notes are on the crystal's structure and ground state.", "The crystal's relaxation moved far from the starting structure.", "The crystal's relaxation began in space group C2/m with 5 atoms in the primitive cell, and ended within 0.03 Å of the higher symmetry of space group I4/m."]}, "run_times": {"this_property": ["r²SCAN single point, 2 runs (5 atoms): 4 s (160 k-points) and 7 s (1,440 k-points) on 4 vCPUs (AMD EPYC).", "r²SCAN relaxation (5 atoms, 640 k-points, 2 steps): 9 s on 4 vCPUs (AMD EPYC).", "r²SCAN DFPT electron–phonon coupling with its ground state, Boltzmann resistivity and Eliashberg equations (5 atoms, 9×9×9 k-mesh, 3×3×3 q-mesh, 22×22×22 fine k- and q-mesh): 26 min on 60 vCPUs (Intel Xeon).", "Together these used 26 vCPU-hours."]}}